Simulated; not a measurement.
{"formula": "NbW3Mo4", "space_group": "Pmmm", "property": "Bader charges", "method": {"name": "r²SCAN, with Bader's analysis of the density", "program": "our DFT code", "known_error": "In our tests on over 100 crystals, our DFT code's and VASP's mean charges of an element differed by 0.01 e in the median, and by about 0.3 e at most, in perchlorates, where our DFT code's match a calculation with all the electrons."}, "notes": ["Sites are numbered by element in the order of the structure's list, and are given only where an element's atoms differ by 0.05 e or more.", "A Bader charge is not an oxidation state: in a salt it's usually smaller, and in an alloy it also counts how the atoms share the space.", "Our own script averages the atoms' charges, and gives any maximum of the density on a bond between two like atoms of a non-metal or metalloid to those atoms.", "Electrons between the atoms, as in an electride, count as an atom's unless the density has a maximum there.", "The values leave out spin–orbit coupling."], "values": {"mean_charges_e": {"Nb": 0.73, "W": -0.13, "Mo": -0.09}, "charges_of_unlike_sites_e": {"W1": -0.04, "W2": -0.17, "Mo1": -0.23, "Mo2": 0.05, "Mo3": -0.09}, "mean_basin_volumes_Å3": {"Nb": 14.1, "W": 16.9, "Mo": 15.8}}, "structure": {"cell": {"a": 3.175, "b": 4.484, "c": 8.981}, "sites": [["Nb", "1a", 0, 0, 0], ["W", "1c", 0, 0, 0.5], ["W", "2r", 0, 0.5, 0.2517], ["Mo", "1f", 0.5, 0.5, 0], ["Mo", "1h", 0.5, 0.5, 0.5], ["Mo", "2s", 0.5, 0, 0.2546]], "relaxed_in": "r²SCAN", "starting_structure": "a calculated one from the Alexandria database"}, "ground_state": {"method": "r²SCAN", "program": "our DFT code", "energy_above_hull_meV_per_atom": 5, "magnetic_order": "none"}, "run_times": {"this_property": ["Our DFT code, r²SCAN single point with Bader charges (8 atoms, 704 k-points): 36 s on 4 vCPUs (AMD EPYC)."]}}